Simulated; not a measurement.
{"material": "amorphous SiO₂/largely crystalline HfO₂ with an oxide layer of 75% Te and 25% Sr", "family": "dipole layers between amorphous silica and largely crystalline hafnia", "design": {"dopant": "Sr", "codopant": "Te", "share": 75}, "added_cations_1e14_per_cm2": {"Sr": 1.81, "Te": 5.44}, "method": "Learned potentials made this structure. NEP89 quenched the two films, and PET-MAD relaxed them, and then, with every mass set to 25 u, melted the middle of the stack at 5000 K, held it at 3200 K for 4.5 ps, cooled it to 1400 K in 9 ps and then to 100 K, and relaxed it. r²SCAN at 500 eV (PAW, Γ point, dipole correction) then relaxed it for up to 12 steps, towards 0.12 eV/Å. Atoms tagged 0 stayed where the potentials put them, and those tagged 2 moved as one body. The undoped stacks' and crystalline oxides' values were calculated beforehand in the DFT code, with the same PAW files. A threshold shift is the vacuum step of a blank, which is the same stack with a layer of HfO₂, less this stack's.", "check_against_measurements": "This method missed its check: for six elements, differences between mean shifts were 0.32 V off, where 0.25 was allowed and predicting no change gives 0.44. That supports a large change's direction, and not its size. The other quantities are unchecked. Measured with Sr alone, in other stacks: the most negative of five caps of unknown dose (Kirsch et al., Applied Physics Letters, 2008), whose shifts were 0.25 to 0.6 V in size (Sivasubramani et al., VLSI Symposium 2007). No measured shift was compared for Te.", "limits": "There is no silicon channel, gate metal or fixed charge, and the layer was put at the interface by hand. The potentials have no explicit long-range electrostatics. PET-MAD's energies favour large dipoles more than r²SCAN's do, so it probably exaggerates differences between layers. The slab's free faces can set its gap. The melt's height is fixed by an assumed volume for each oxide, which the added thickness mostly repeats.", "note": "This is one small glass. Its step scatters from glass to glass by 0.6 to 1.2 V, depending on the layer, so only the mean of many is a prediction. A state's shares are as the DFT code divides it among the atoms, and another division would give other shares.", "zero_of_the_shifts": "The blank only adds HfO₂ to HfO₂, which should shift nothing, yet its vacuum step lies 0.26 ± 0.05 V from that of the stack with no layer, for an unknown cause. So the zero of these shifts is unsure by about that much, and those from the blank were mostly more negative than the measured ones.", "threshold_shift_of_all_cells_V": {"mean": -0.873, "standard_error": 0.079, "cells": 127, "mean_from_the_stack_with_no_layer": -0.61}, "r2SCAN": {"vacuum_step_hafnia_less_silica_eV": -1.566, "slab_gap_eV": 2.917, "highest_filled_state_shares": {"Si": 0.03, "O": 0.77, "Hf": 0.0, "Sr": 0.0, "Te": 0.2}, "lowest_empty_state_shares": {"Si": 0.0, "O": 0.43, "Hf": 0.06, "Sr": 0.01, "Te": 0.49}, "threshold_shift_V": 0.715, "largest_force_left_eV_per_angstrom": 0.105, "dopants": {"Sr": {"effective_coordination_number": 5.71, "oxygen_bond_angstrom": 2.524, "share_of_its_oxygens_on_Si": 0.09, "share_of_its_oxygens_on_Hf": 0.73}, "Te": {"effective_coordination_number": 3.04, "oxygen_bond_angstrom": 1.918, "share_of_its_oxygens_on_Si": 0.19, "share_of_its_oxygens_on_Hf": 0.44}}, "Si_O_Si_bridges": 46, "oxygens_on_one_Si": 4, "O_O_bonds": 0}, "structure_from_the_learned_potentials": {"cell_angstrom": [10.5, 10.5, 30.0], "elements": "Si O Si O O O O O O Si O O O O Si Si O Si O Si O O O O Si O Si Si O O Si O O Si Si Si O O O Si O Si O O O Si Si Si Si O O O O O O O O O O O Si Si O O Si O O Si O O O O O O O Hf Hf O O Hf O O O Hf O O Hf O Hf O O Hf O Hf O O Hf Hf O O Hf O O Hf O O O O Hf Hf Hf O O O O O Hf O Hf O O O O O O O O Hf Hf O O O Hf Hf Hf O O O O O O Hf Hf O Sr O O O Te Te O O O O Te O Te O O O Te O Te Sr O O", "tags": "0001010000110101000111100111100111110110010100100001100100011101111000111121211111212121212121111122121121212222111221222221121112212212122212221111111111111111111111", "positions_angstrom": [[9.522, 5.212, 6.601], [1.116, 10.161, 7.812], [8.882, 2.516, 6.594], [1.413, 10.11, 11.561], [2.77, 6.05, 5.768], [8.278, 2.849, 12.56], [8.828, 3.955, 5.817], [6.67, 3.954, 9.167], [2.35, 8.626, 5.886], [1.227, 9.735, 6.222], [1.491, 2.313, 16.408], [9.002, 5.52, 12.605], [7.623, 1.512, 6.327], [4.629, 8.329, 10.254], [9.323, 7.994, 6.541], [3.369, 4.438, 9.356], [2.025, 3.406, 5.506], [4.542, 7.228, 9.052], [2.175, 1.933, 7.557], [2.645, 0.645, 11.357], [6.159, 2.117, 11.102], [0.178, 1.221, 9.354], [2.37, 2.091, 11.966], [5.944, 7.46, 8.233], [6.15, 8.318, 6.853], [4.0, 10.438, 11.864], [8.016, 6.656, 11.863], [9.848, 7.902, 9.696], [2.842, 0.74, 9.747], [8.635, 5.38, 7.969], [1.447, 2.0, 6.1], [8.492, 1.226, 10.601], [7.275, 0.271, 12.735], [7.033, 9.202, 13.254], [9.245, 4.032, 11.953], [1.882, 3.65, 11.905], [1.71, 0.561, 5.379], [4.283, 3.153, 9.673], [2.921, 8.048, 12.137], [3.375, 7.465, 6.337], [9.518, 6.581, 5.758], [7.525, 1.595, 11.815], [7.717, 8.217, 6.433], [4.24, 5.775, 9.69], [3.365, 7.484, 7.962], [2.111, 4.739, 6.482], [1.388, 8.5, 11.777], [8.258, 4.146, 8.944], [6.875, 0.624, 7.493], [3.033, 4.495, 7.778], [9.944, 7.774, 8.047], [5.541, 8.692, 12.798], [0.292, 3.667, 12.242], [5.924, 9.937, 6.945], [8.842, 2.826, 8.192], [9.558, 9.431, 10.083], [4.935, 7.755, 5.882], [0.576, 4.932, 6.981], [10.242, 9.147, 5.852], [0.784, 7.667, 10.507], [9.248, 0.382, 9.483], [5.8, 2.656, 9.615], [5.98, 1.523, 8.486], [8.71, 6.969, 10.387], [4.314, 8.842, 11.762], [9.002, 4.187, 10.364], [8.058, 8.102, 12.632], [1.67, 0.915, 8.709], [10.326, 1.927, 6.222], [8.086, 10.448, 8.338], [2.121, 4.258, 10.384], [10.034, 7.053, 15.621], [2.201, 5.45, 16.215], [3.342, 6.39, 18.897], [1.353, 4.663, 24.617], [8.283, 10.36, 19.229], [8.358, 6.108, 23.087], [8.319, 8.908, 20.697], [10.072, 9.266, 18.959], [10.137, 2.535, 20.41], [2.0, 7.775, 15.145], [4.484, 6.335, 14.441], [6.601, 2.272, 22.611], [8.351, 5.114, 19.424], [1.346, 2.22, 24.554], [9.777, 3.81, 18.679], [3.102, 3.515, 24.193], [0.431, 8.28, 13.087], [6.603, 3.522, 24.197], [1.318, 6.434, 20.883], [4.856, 9.914, 24.613], [1.38, 10.281, 19.183], [10.1, 7.515, 22.596], [3.079, 7.672, 20.461], [6.501, 1.123, 19.053], [1.282, 1.06, 20.897], [6.607, 7.786, 20.515], [4.845, 10.311, 19.451], [6.606, 10.242, 22.8], [8.359, 9.92, 24.611], [6.596, 2.538, 20.442], [3.106, 4.986, 22.801], [4.98, 6.333, 20.899], [5.075, 5.271, 19.074], [10.102, 10.241, 22.79], [3.198, 9.153, 18.966], [3.101, 2.265, 22.605], [8.319, 6.379, 21.007], [4.856, 0.857, 23.091], [10.106, 8.769, 24.179], [1.354, 0.854, 23.078], [10.095, 2.269, 22.6], [10.202, 1.311, 18.721], [6.51, 9.138, 18.911], [8.398, 1.154, 20.837], [8.354, 2.227, 24.563], [4.856, 6.105, 23.09], [4.842, 1.15, 21.001], [3.107, 8.768, 24.183], [6.616, 7.52, 22.605], [3.109, 7.514, 22.601], [3.108, 10.238, 22.793], [4.85, 4.666, 24.621], [9.695, 6.581, 18.832], [6.772, 6.499, 18.865], [1.355, 7.472, 24.549], [1.379, 8.882, 20.646], [9.977, 2.593, 16.967], [10.11, 7.77, 20.455], [8.366, 7.476, 24.562], [6.605, 4.993, 22.808], [7.995, 2.427, 16.938], [8.354, 0.861, 23.085], [1.355, 6.1, 23.083], [3.018, 2.401, 20.522], [4.849, 2.223, 24.567], [8.416, 3.647, 20.838], [4.861, 7.473, 24.56], [8.355, 4.67, 24.618], [10.105, 4.987, 22.797], [4.859, 8.885, 20.861], [6.611, 8.77, 24.189], [10.101, 3.516, 24.189], [1.357, 9.914, 24.604], [7.986, 7.801, 16.839], [5.486, 3.716, 13.729], [6.717, 3.977, 18.996], [6.553, 6.018, 11.854], [4.775, 5.093, 12.838], [0.602, 8.984, 14.891], [1.517, 10.125, 17.052], [2.684, 4.474, 13.031], [7.286, 9.24, 14.851], [1.89, 0.024, 14.457], [3.809, 6.589, 16.185], [10.261, 4.398, 16.021], [7.743, 0.906, 15.751], [8.189, 10.193, 17.146], [4.822, 5.226, 17.03], [9.583, 1.186, 15.371], [0.658, 5.677, 14.939], [1.429, 3.54, 20.247], [2.565, 0.842, 16.067], [1.235, 5.285, 18.581], [4.578, 3.617, 20.178], [3.148, 1.166, 18.935]]}, "structure_after_r2SCAN": {"cell_angstrom": [10.5, 10.5, 30.0], "elements": "Si O Si O O O O O O Si O O O O Si Si O Si O Si O O O O Si O Si Si O O Si O O Si Si Si O O O Si O Si O O O Si Si Si Si O O O O O O O O O O O Si Si O O Si O O Si O O O O O O O Hf Hf O O Hf O O O Hf O O Hf O Hf O O Hf O Hf O O Hf Hf O O Hf O O Hf O O O O Hf Hf Hf O O O O O Hf O Hf O O O O O O O O Hf Hf O O O Hf Hf Hf O O O O O O Hf Hf O Sr O O O Te Te O O O O Te O Te O O O Te O Te Sr O O", "tags": "0001010000110101000111100111100111110110010100100001100100011101111000111121211111212121212121111122121121212222111221222221121112212212122212221111111111111111111111", "positions_angstrom": [[9.522, 5.212, 6.601], [1.116, 10.161, 7.812], [8.882, 2.516, 6.594], [1.406, 10.113, 11.53], [2.77, 6.05, 5.768], [8.292, 2.834, 12.56], [8.828, 3.955, 5.817], [6.67, 3.954, 9.167], [2.35, 8.626, 5.886], [1.227, 9.735, 6.222], [1.427, 2.244, 16.266], [8.944, 5.516, 12.593], [7.623, 1.512, 6.327], [4.603, 8.359, 10.223], [9.323, 7.994, 6.541], [3.364, 4.439, 9.35], [2.025, 3.406, 5.506], [4.542, 7.228, 9.052], [2.175, 1.933, 7.557], [2.63, 0.66, 11.35], [6.162, 2.116, 11.092], [0.178, 1.22, 9.351], [2.326, 2.098, 11.96], [5.944, 7.46, 8.233], [6.15, 8.318, 6.853], [3.983, 10.455, 11.864], [8.007, 6.662, 11.81], [9.864, 7.908, 9.682], [2.847, 0.751, 9.742], [8.635, 5.38, 7.969], [1.447, 2.0, 6.1], [8.494, 1.232, 10.586], [7.27, 0.269, 12.704], [7.021, 9.197, 13.193], [9.232, 4.034, 11.949], [1.876, 3.667, 11.882], [1.71, 0.561, 5.379], [4.282, 3.162, 9.677], [2.915, 8.056, 12.114], [3.375, 7.465, 6.337], [9.518, 6.581, 5.758], [7.529, 1.6, 11.796], [7.717, 8.217, 6.433], [4.228, 5.78, 9.694], [3.365, 7.484, 7.962], [2.111, 4.739, 6.482], [1.391, 8.503, 11.724], [8.258, 4.146, 8.944], [6.875, 0.624, 7.493], [3.033, 4.495, 7.778], [9.944, 7.774, 8.047], [5.53, 8.691, 12.75], [0.29, 3.713, 12.249], [5.924, 9.937, 6.945], [8.842, 2.826, 8.192], [9.558, 9.429, 10.086], [4.935, 7.755, 5.882], [0.576, 4.932, 6.981], [10.242, 9.147, 5.852], [0.818, 7.669, 10.446], [9.25, 0.378, 9.478], [5.797, 2.66, 9.61], [5.98, 1.523, 8.486], [8.744, 6.957, 10.364], [4.296, 8.862, 11.734], [9.003, 4.18, 10.362], [8.053, 8.111, 12.574], [1.67, 0.915, 8.709], [10.326, 1.927, 6.222], [8.086, 10.448, 8.338], [2.098, 4.254, 10.354], [9.963, 7.003, 15.514], [2.154, 5.438, 16.114], [3.259, 6.342, 18.75], [1.265, 4.611, 24.464], [8.198, 10.308, 19.1], [8.27, 6.056, 22.934], [8.228, 8.853, 20.554], [9.984, 9.209, 18.818], [10.053, 2.489, 20.266], [1.902, 7.734, 15.079], [4.456, 6.385, 14.394], [6.513, 2.221, 22.458], [8.261, 5.05, 19.278], [1.258, 2.168, 24.402], [9.696, 3.751, 18.545], [3.013, 3.464, 24.041], [0.396, 8.261, 12.999], [6.515, 3.47, 24.045], [1.229, 6.378, 20.728], [4.768, 9.862, 24.461], [1.285, 10.226, 19.05], [10.012, 7.463, 22.443], [2.988, 7.62, 20.312], [6.416, 1.075, 18.912], [1.203, 1.006, 20.751], [6.521, 7.727, 20.366], [4.76, 10.244, 19.307], [6.518, 10.19, 22.648], [8.27, 9.868, 24.459], [6.501, 2.482, 20.293], [3.018, 4.934, 22.649], [4.896, 6.276, 20.749], [4.995, 5.208, 18.938], [10.014, 10.19, 22.637], [3.112, 9.097, 18.827], [3.012, 2.213, 22.453], [8.228, 6.322, 20.857], [4.768, 0.805, 22.939], [10.018, 8.717, 24.027], [1.265, 0.802, 22.926], [10.006, 2.217, 22.447], [10.138, 1.262, 18.578], [6.424, 9.083, 18.767], [8.32, 1.105, 20.689], [8.266, 2.175, 24.41], [4.768, 6.053, 22.937], [4.748, 1.091, 20.846], [3.019, 8.716, 24.031], [6.528, 7.469, 22.452], [3.021, 7.462, 22.448], [3.02, 10.186, 22.64], [4.762, 4.614, 24.469], [9.603, 6.526, 18.689], [6.681, 6.44, 18.717], [1.267, 7.42, 24.396], [1.29, 8.829, 20.504], [9.914, 2.544, 16.826], [10.021, 7.712, 20.304], [8.277, 7.425, 24.409], [6.517, 4.941, 22.655], [7.932, 2.415, 16.8], [8.266, 0.809, 22.932], [1.267, 6.048, 22.93], [2.932, 2.342, 20.37], [4.76, 2.171, 24.414], [8.332, 3.6, 20.7], [4.773, 7.421, 24.407], [8.267, 4.619, 24.466], [10.016, 4.935, 22.645], [4.775, 8.833, 20.718], [6.523, 8.718, 24.037], [10.013, 3.465, 24.037], [1.268, 9.862, 24.452], [7.942, 7.761, 16.72], [5.545, 3.856, 13.571], [6.628, 3.916, 18.862], [6.53, 6.075, 11.741], [4.752, 5.21, 12.74], [0.536, 8.96, 14.79], [1.447, 10.078, 16.933], [2.704, 4.502, 12.972], [7.248, 9.221, 14.787], [1.867, -0.048, 14.377], [3.75, 6.571, 16.12], [10.251, 4.375, 15.941], [7.661, 0.886, 15.642], [8.112, 10.19, 17.036], [4.736, 5.164, 16.902], [9.492, 1.135, 15.243], [0.613, 5.659, 14.848], [1.35, 3.483, 20.095], [2.515, 0.785, 15.98], [1.145, 5.233, 18.435], [4.488, 3.556, 20.033], [3.057, 1.115, 18.767]]}, "run_times": ["melt and quench of 2 cells with the learned potential PET-MAD, 64 runs (166 atoms): 2,461 to 4,590 s each on 4 vCPUs (AMD EPYC, Intel Xeon).", "r²SCAN relaxation, 128 runs (166 atoms): 135 to 1,340 s each on 16 vCPUs (AMD EPYC, Intel Xeon).", "HSE06 single point, 3 runs (166 atoms): 553 to 999 s each on 16 vCPUs (AMD EPYC, Intel Xeon)."]}